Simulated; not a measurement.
{"material": "amorphous SiO₂/largely crystalline HfO₂ with an oxide layer of Hg", "family": "dipole layers between amorphous silica and largely crystalline hafnia", "design": {"dopant": "Hg", "codopant": null, "share": 50}, "added_cations_1e14_per_cm2": {"Hg": 7.26}, "method": "Learned potentials made this structure. NEP89 quenched the two films, and PET-MAD relaxed them, and then, with every mass set to 25 u, melted the middle of the stack at 5000 K, held it at 3200 K for 4.5 ps, cooled it to 1400 K in 9 ps and then to 100 K, and relaxed it. r²SCAN at 500 eV (PAW, Γ point, dipole correction) then relaxed it for up to 12 steps, towards 0.12 eV/Å. Atoms tagged 0 stayed where the potentials put them, and those tagged 2 moved as one body. The undoped stacks' and crystalline oxides' values were calculated beforehand in the DFT code, with the same PAW files. A threshold shift is the vacuum step of a blank, which is the same stack with a layer of HfO₂, less this stack's.", "check_against_measurements": "This method missed its check: for six elements, differences between mean shifts were 0.32 V off, where 0.25 was allowed and predicting no change gives 0.44. That supports a large change's direction, and not its size. The other quantities are unchecked. No measured shift was compared for Hg.", "limits": "There is no silicon channel, gate metal or fixed charge, and the layer was put at the interface by hand. The potentials have no explicit long-range electrostatics. PET-MAD's energies favour large dipoles more than r²SCAN's do, so it probably exaggerates differences between layers. The slab's free faces can set its gap. The melt's height is fixed by an assumed volume for each oxide, which the added thickness mostly repeats.", "note": "This is one small glass. Its step scatters from glass to glass by 0.6 to 1.2 V, depending on the layer, so only the mean of many is a prediction. A state's shares are as the DFT code divides it among the atoms, and another division would give other shares.", "zero_of_the_shifts": "The blank only adds HfO₂ to HfO₂, which should shift nothing, yet its vacuum step lies 0.26 ± 0.05 V from that of the stack with no layer, for an unknown cause. So the zero of these shifts is unsure by about that much, and those from the blank were mostly more negative than the measured ones.", "r2SCAN": {"vacuum_step_hafnia_less_silica_eV": -0.477, "slab_gap_eV": 0.716, "highest_filled_state_shares": {"Si": 0.0, "O": 0.93, "Hf": 0.04, "Hg": 0.02}, "lowest_empty_state_shares": {"Si": 0.01, "O": 0.7, "Hf": 0.02, "Hg": 0.27}, "threshold_shift_V": -1.435, "largest_force_left_eV_per_angstrom": 0.529, "dopants": {"Hg": {"effective_coordination_number": 2.38, "oxygen_bond_angstrom": 2.113, "share_of_its_oxygens_on_Si": 0.47, "share_of_its_oxygens_on_Hf": 0.59}}, "Si_O_Si_bridges": 43, "oxygens_on_one_Si": 10, "O_O_bonds": 0}, "structure_from_the_learned_potentials": {"cell_angstrom": [10.5, 10.5, 29.0], "elements": "Si Si O O O O Si Si O Si Si Si O O Si O O O O O Si Si Si O Si Si O O Si Si O Si O O O O O Si Si O O O O O O O O O O O Si O Si O O O Si O O O Si O O O O O O O O Si Si O O O O O O O O Hf Hf O Hf Hf O O Hf O O Hf Hf O O O Hf O O O O O O O Hf O O Hf Hf Hf Hf O O Hf Hf O O O Hf Hf O O O O O O Hf O O Hf Hf O O O O Hf O O Hf O O O Hf O Hf O Hg O O O Hg O Hg O O Hg Hg O O Hg Hg Hg", "tags": "0101000101110111110101010110000011101111000110111011010110100001100110101222221122222221122112121212111111122221122122211121221212122111112211111111111111111111", "positions_angstrom": [[0.085, 1.847, 6.336], [0.959, 8.016, 9.303], [5.733, 1.923, 8.998], [10.441, 2.492, 12.18], [9.48, 2.924, 5.704], [9.494, 8.159, 6.276], [8.336, 3.964, 6.331], [0.568, 9.049, 12.235], [6.788, 7.422, 6.046], [3.426, 3.625, 11.36], [6.794, 1.349, 10.106], [4.786, 1.066, 12.286], [6.843, 3.628, 5.757], [10.227, 7.752, 12.844], [4.827, 8.588, 11.307], [1.979, 6.508, 12.786], [4.162, 7.821, 12.562], [8.777, 8.378, 10.577], [8.656, 5.58, 6.227], [6.611, 1.254, 15.553], [0.212, 9.227, 6.627], [0.285, 3.85, 11.421], [4.4, 2.756, 8.603], [8.066, 5.758, 10.493], [8.275, 7.118, 6.708], [8.793, 6.974, 9.749], [1.068, 8.766, 10.716], [4.267, 8.167, 5.264], [3.259, 9.254, 6.014], [3.869, 7.798, 8.383], [1.657, 8.867, 5.903], [5.261, 3.991, 6.018], [10.253, 5.111, 12.351], [6.368, 8.107, 11.46], [10.356, 10.459, 12.431], [4.216, 2.88, 5.393], [4.538, 10.174, 11.452], [5.042, 0.855, 15.492], [7.568, 9.199, 11.242], [3.63, 3.456, 9.768], [1.594, 2.156, 5.786], [10.28, 0.24, 6.14], [2.362, 7.375, 8.811], [4.554, 8.045, 9.81], [1.37, 1.386, 14.158], [8.092, 7.309, 8.328], [8.282, 1.865, 9.712], [3.623, 2.147, 12.005], [6.178, 1.717, 11.597], [3.715, 9.208, 7.585], [2.763, 7.8, 13.371], [7.841, 9.746, 12.724], [5.203, 6.975, 5.943], [4.502, 4.698, 11.924], [8.313, 3.641, 7.912], [9.217, 1.591, 14.258], [0.005, 1.34, 13.315], [0.012, 2.103, 7.937], [10.388, 6.788, 9.425], [4.516, 6.73, 7.383], [3.172, 1.799, 6.064], [5.078, 5.465, 5.318], [3.427, 1.845, 7.674], [0.466, 6.118, 14.856], [10.13, 3.674, 9.928], [3.462, 0.288, 5.507], [4.916, 3.97, 7.63], [4.793, 0.74, 13.848], [7.003, 10.247, 10.133], [9.313, 2.744, 8.805], [0.427, 6.296, 13.25], [0.502, 9.185, 8.245], [2.87, 7.748, 14.98], [4.377, 4.228, 21.923], [1.901, 2.472, 23.681], [4.71, 5.977, 23.735], [9.96, 2.47, 23.735], [1.901, 5.975, 23.681], [8.446, 4.354, 17.993], [1.686, 6.547, 16.449], [3.267, 9.474, 22.208], [7.15, 9.476, 23.679], [5.855, 7.723, 23.309], [0.603, 4.22, 23.31], [4.377, 0.725, 21.924], [1.85, 7.725, 21.722], [0.602, 7.721, 23.309], [0.424, 6.067, 19.964], [8.086, 0.462, 18.081], [0.606, 0.721, 23.31], [8.518, 9.473, 22.208], [5.805, 5.908, 19.797], [3.506, 5.74, 16.471], [9.63, 0.722, 21.923], [1.58, 4.344, 19.596], [7.1, 7.721, 21.722], [6.901, 6.808, 15.313], [1.901, 9.473, 23.681], [0.48, 9.508, 19.66], [7.151, 5.976, 23.682], [9.635, 9.236, 16.172], [3.024, 9.448, 20.008], [6.999, 4.182, 19.565], [3.118, 4.134, 18.391], [5.37, 0.709, 18.256], [1.627, 7.82, 19.595], [9.558, 6.069, 18.458], [3.266, 5.977, 22.208], [5.852, 0.724, 23.31], [4.709, 9.474, 23.734], [7.148, 2.473, 23.68], [4.324, 9.486, 18.313], [9.496, 9.482, 18.18], [9.96, 5.971, 23.732], [1.85, 4.224, 21.725], [5.735, 9.414, 19.838], [8.516, 2.471, 22.209], [8.517, 5.972, 22.207], [4.707, 2.477, 23.736], [8.26, 9.435, 20.101], [3.071, 2.258, 20.072], [5.409, 7.704, 18.031], [9.627, 4.22, 21.924], [8.177, 2.469, 20.12], [3.267, 2.476, 22.208], [7.1, 0.723, 21.723], [0.17, 0.808, 17.885], [5.852, 4.225, 23.311], [4.29, 2.46, 18.308], [7.097, 4.225, 21.725], [8.293, 5.933, 20.096], [1.85, 0.726, 21.723], [9.628, 7.723, 21.92], [6.862, 7.723, 19.607], [0.374, 7.621, 17.834], [3.015, 6.089, 20.044], [6.893, 0.73, 19.63], [0.566, 2.665, 19.689], [4.378, 7.726, 21.921], [9.96, 9.471, 23.734], [1.518, 0.859, 19.58], [0.773, 5.082, 17.63], [4.27, 5.932, 18.38], [8.304, 7.674, 18.174], [6.253, 5.266, 11.156], [4.603, 9.911, 16.158], [5.737, 2.598, 19.744], [5.595, 4.281, 17.844], [8.147, 10.455, 15.647], [1.887, 4.069, 11.444], [7.635, 8.153, 14.02], [2.867, 7.733, 17.97], [1.96, 9.156, 13.053], [9.478, 2.527, 17.86], [4.966, 7.555, 15.482], [2.803, 0.696, 17.981], [4.253, 2.103, 16.19], [6.263, 4.455, 15.798], [7.759, 3.086, 14.261], [1.854, 0.96, 16.067]]}, "structure_after_r2SCAN": {"cell_angstrom": [10.5, 10.5, 29.0], "elements": "Si Si O O O O Si Si O Si Si Si O O Si O O O O O Si Si Si O Si Si O O Si Si O Si O O O O O Si Si O O O O O O O O O O O Si O Si O O O Si O O O Si O O O O O O O O Si Si O O O O O O O O Hf Hf O Hf Hf O O Hf O O Hf Hf O O O Hf O O O O O O O Hf O O Hf Hf Hf Hf O O Hf Hf O O O Hf Hf O O O O O O Hf O O Hf Hf O O O O Hf O O Hf O O O Hf O Hf O Hg O O O Hg O Hg O O Hg Hg O O Hg Hg Hg", "tags": "0101000101110111110101010110000011101111000110111011010110100001100110101222221122222221122112121212111111122221122122211121221212122111112211111111111111111111", "positions_angstrom": [[0.085, 1.847, 6.336], [0.968, 8.023, 9.307], [5.733, 1.923, 8.998], [10.233, 2.502, 12.354], [9.48, 2.924, 5.704], [9.494, 8.159, 6.276], [8.336, 3.964, 6.331], [0.685, 9.001, 12.25], [6.788, 7.422, 6.046], [3.451, 3.529, 11.43], [6.823, 1.322, 10.03], [4.927, 0.993, 12.246], [6.843, 3.628, 5.757], [10.3, 7.715, 12.807], [4.908, 8.59, 11.221], [2.02, 6.455, 12.583], [4.225, 7.751, 12.401], [8.834, 8.397, 10.536], [8.656, 5.58, 6.227], [6.777, 1.196, 15.692], [0.212, 9.227, 6.627], [0.258, 3.749, 11.468], [4.4, 2.756, 8.603], [8.053, 5.775, 10.501], [8.275, 7.118, 6.708], [8.805, 6.972, 9.74], [1.161, 8.769, 10.723], [4.267, 8.167, 5.264], [3.259, 9.254, 6.014], [3.869, 7.798, 8.383], [1.657, 8.867, 5.903], [5.261, 3.991, 6.018], [10.27, 5.102, 12.253], [6.447, 8.158, 11.43], [10.499, 10.425, 12.441], [4.216, 2.88, 5.393], [4.562, 10.164, 11.365], [5.284, 0.546, 15.399], [7.624, 9.254, 11.137], [3.657, 3.376, 9.837], [1.594, 2.156, 5.786], [10.28, 0.24, 6.14], [2.362, 7.375, 8.811], [4.644, 8.019, 9.751], [1.278, 1.422, 14.252], [8.092, 7.309, 8.328], [8.312, 1.818, 9.671], [3.753, 2.094, 12.147], [6.266, 1.675, 11.538], [3.715, 9.208, 7.585], [2.879, 7.646, 13.264], [7.918, 9.916, 12.563], [5.203, 6.975, 5.943], [4.483, 4.662, 11.973], [8.313, 3.641, 7.912], [9.083, 1.352, 14.256], [-0.036, 1.262, 13.362], [0.012, 2.103, 7.937], [10.404, 6.786, 9.431], [4.516, 6.73, 7.383], [3.172, 1.799, 6.064], [5.078, 5.465, 5.318], [3.427, 1.845, 7.674], [0.641, 5.97, 14.712], [10.14, 3.596, 9.972], [3.462, 0.288, 5.507], [4.916, 3.97, 7.63], [5.145, 0.53, 13.758], [6.999, 10.215, 9.979], [9.313, 2.744, 8.805], [0.495, 6.246, 13.135], [0.502, 9.185, 8.245], [3.182, 7.365, 14.819], [4.748, 3.751, 21.629], [2.271, 1.995, 23.387], [5.08, 5.5, 23.441], [10.33, 1.993, 23.441], [2.271, 5.498, 23.388], [8.774, 3.913, 17.7], [2.022, 6.082, 16.211], [3.637, 8.997, 21.914], [7.52, 8.999, 23.385], [6.225, 7.246, 23.015], [0.974, 3.743, 23.016], [4.748, 0.248, 21.63], [2.22, 7.248, 21.428], [0.973, 7.244, 23.015], [0.765, 5.626, 19.639], [8.07, -0.558, 17.588], [0.976, 0.244, 23.017], [8.888, 8.996, 21.914], [6.15, 5.474, 19.548], [3.916, 5.219, 16.09], [10.0, 0.245, 21.629], [1.922, 3.911, 19.344], [7.47, 7.244, 21.428], [7.304, 6.736, 14.923], [2.271, 8.996, 23.387], [0.84, 8.992, 19.419], [7.522, 5.499, 23.388], [9.944, 9.323, 15.846], [3.388, 8.933, 19.717], [7.32, 3.722, 19.278], [3.409, 3.724, 18.085], [5.575, 0.297, 18.082], [1.997, 7.335, 19.341], [9.873, 5.593, 18.149], [3.637, 5.5, 21.914], [6.223, 0.246, 23.016], [5.079, 8.997, 23.441], [7.518, 1.996, 23.386], [4.654, 9.018, 18.063], [9.877, 8.915, 17.956], [10.331, 5.494, 23.439], [2.22, 3.747, 21.431], [6.085, 8.952, 19.578], [8.887, 1.994, 21.915], [8.888, 5.495, 21.914], [5.077, 2.0, 23.442], [8.639, 9.042, 19.736], [3.394, 1.776, 19.766], [5.735, 7.246, 17.756], [9.998, 3.742, 21.63], [8.52, 1.92, 19.731], [3.637, 1.999, 21.914], [7.47, 0.246, 21.43], [0.228, 0.355, 17.876], [6.222, 3.748, 23.017], [4.654, 2.11, 18.162], [7.468, 3.748, 21.431], [8.637, 5.457, 19.784], [2.22, 0.249, 21.429], [9.998, 7.246, 21.627], [7.196, 7.265, 19.308], [0.687, 7.226, 17.474], [3.383, 5.614, 19.776], [7.162, 0.285, 19.389], [0.91, 2.248, 19.417], [4.749, 7.249, 21.627], [10.33, 8.994, 23.44], [1.796, 0.4, 19.348], [1.1, 4.641, 17.315], [4.667, 5.441, 18.141], [8.649, 7.183, 17.862], [6.236, 5.262, 11.172], [4.969, 9.548, 15.932], [6.073, 2.118, 19.625], [5.906, 3.755, 17.689], [8.448, 10.635, 15.772], [1.874, 3.81, 11.566], [7.836, 8.312, 13.853], [3.199, 7.137, 17.675], [2.04, 9.028, 13.157], [9.829, 2.164, 17.622], [5.319, 7.194, 15.094], [2.942, 0.053, 17.669], [4.388, 1.754, 16.026], [5.379, 4.097, 15.081], [7.441, 2.957, 14.008], [2.028, 0.574, 15.897]]}, "run_times": ["melt and quench of 2 cells with the learned potential PET-MAD, 64 runs (160 atoms): 2,447 to 7,797 s each on 4 vCPUs (AMD EPYC, Intel Xeon).", "r²SCAN relaxation, 121 runs (160 atoms): 114 to 1,939 s each on 16 vCPUs (AMD EPYC, Intel Xeon).", "HSE06 single point, 3 runs (160 atoms): 553 to 1,151 s each on 16 vCPUs (AMD EPYC, Intel Xeon)."]}